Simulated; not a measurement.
{"formula": "SrAg5", "space_group": "P6/mmm", "property": "Bader charges", "method": {"name": "r²SCAN, with Bader's analysis of the density", "program": "our DFT code", "known_error": "In our tests on over 100 crystals, our DFT code's and VASP's mean charges of an element differed by 0.01 e in the median, and by about 0.3 e at most, in perchlorates, where our DFT code's match a calculation with all the electrons."}, "notes": ["A Bader charge is not an oxidation state: in a salt it's usually smaller, and in an alloy it also counts how the atoms share the space.", "Our own script averages the atoms' charges, and gives any maximum of the density on a bond between two like atoms of a non-metal or metalloid to those atoms.", "Electrons between the atoms, as in an electride, count as an atom's unless the density has a maximum there."], "values": {"mean_charges_e": {"Sr": 1.44, "Ag": -0.29}, "mean_basin_volumes_Å3": {"Sr": 20.3, "Ag": 21.9}}, "structure": {"cell": {"a": 5.705, "c": 4.604}, "sites": [["Sr", "1a", 0, 0, 0], ["Ag", "2c", "1/3", "2/3", 0], ["Ag", "3g", 0.5, 0, 0.5]], "relaxed_in": "r²SCAN", "starting_structure": "a measured one from the Crystallography Open Database"}, "ground_state": {"method": "r²SCAN", "program": "our DFT code", "energy_above_hull_meV_per_atom": 0, "magnetic_order": "none"}, "run_times": {"this_property": ["Our DFT code, r²SCAN single point with Bader charges (6 atoms, 891 k-points): 8 s on 4 vCPUs (AMD EPYC)."]}}